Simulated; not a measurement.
{"formula": "Sr2EuSe3", "space_group": "P-3m1", "property": "Bader charges", "method": {"name": "r²SCAN+rVV10, with Bader's analysis of the density", "program": "our DFT code", "known_error": "In our tests on over 100 crystals, our DFT code's and VASP's mean charges of an element differed by 0.01 e in the median, and by about 0.3 e at most, in perchlorates, where our DFT code's match a calculation with all the electrons."}, "notes": ["A Bader charge is not an oxidation state: in a salt it's usually smaller, and in an alloy it also counts how the atoms share the space.", "Our own script averages the atoms' charges, and gives any maximum of the density on a bond between two like atoms of a non-metal or metalloid to those atoms.", "Electrons between the atoms, as in an electride, count as an atom's unless the density has a maximum there.", "The remaining notes are on the crystal's structure and ground state.", "r²SCAN can make the volume of a compound of divalent Eu 5% too small."], "caution": "The crystal's structure or ground state is in some doubt; see the notes after the results.", "structure": {"cell": {"a": 4.378, "c": 10.739}, "sites": [["Sr", "2d", "1/3", "2/3", 0.3315], ["Eu", "1a", 0, 0, 0], ["Se", "1b", 0, 0, 0.5], ["Se", "2d", "1/3", "2/3", 0.8379]], "relaxed_in": "r²SCAN+rVV10", "starting_structure": "a calculated one from the Open Quantum Materials Database"}, "values": {"mean_charges_e": {"Sr": 1.5, "Eu": 1.46, "Se": -1.48}, "mean_basin_volumes_Å3": {"Sr": 19.4, "Eu": 21.0, "Se": 39.5}}, "ground_state": {"method": "r²SCAN+rVV10", "program": "our DFT code", "energy_above_hull_meV_per_atom": 8, "magnetic_order": "ferromagnetic", "kind_of_order_is_decided_in_this_method": false}, "notes_on_the_results": {"notes": ["The remaining notes are on the crystal's structure and ground state.", "The magnetic order is undecided, since the lowest states are too close to rank with confidence.", "r²SCAN puts europium's filled 4f states too high, which often closes a gap, and then makes its magnetic order unreliable. In that functional the crystal's electrons nearly fill whole bands, so the real one may well be a semiconductor.", "r²SCAN+rVV10 can choose the wrong magnetic order in a metal."]}, "run_times": {"this_property": ["Our DFT code, r²SCAN+rVV10 single point with Bader charges (6 atoms, 576 k-points, spin-polarised): 33 s on 16 vCPUs (Intel Xeon)."]}}